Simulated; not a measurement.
{"formula": "Ta2FeCoRh2Zn2", "space_group": "P-4m2", "property": "orbital make-up of the electronic states", "method": {"name": "r²SCAN, with Löwdin's projections of the states", "program": "our DFT code", "known_error": "In our tests on 61 crystals, our DFT code and VASP agreed within 0.05 eV on a centre and 1 point on a share nine times in ten, but another choice of orbitals often changes a share by 10 to 60% of itself, and typically moves a centre by 0.1 eV, or by 0.3 for an early metal's d and 0.7 for a metal's p."}, "notes": ["Our DFT code projects the states on free atoms' orbitals, made orthogonal by Löwdin's method, and our own script averages over energy, so counts and shares are approximate.", "A shell's centre is the mean energy of the middle 80% of its filled states, over all its element's atoms, and its marks are the means around their 10% and 90% points. Its count includes its share of the bonds, so a formally empty shell has one too.", "In our tests against measurement (in arXiv:1505.05245 and arXiv:2007.11150), r²SCAN put the d states of Zn and Cd 1.6 to 3.2 eV too high.", "Energies are from the Fermi level, and states are counted down to −12 eV, or −17 for Ta 5d and Zn 3d. A shell may have gaps between its marks, so its centre is a mean and needn't be a level. Weight in a distant band can pull a mark far out, and the centre too.", "Densities of states are of both spins, and are converged to about 5%, except beside narrow peaks and in dips. Those at the Fermi level are averaged over about 0.1 eV, so beside a steep edge they take in its tail.", "The rest of the states lies in shells that aren't named, such as most elements' outer s, or in no orbital, as between the atoms. Most metals' empty p shells aren't projected on, so their neighbours' counts and shares take in part of that weight.", "These states are calculated without spin–orbit coupling, which would split Ta 5d.", "The remaining notes are on the crystal's structure and ground state.", "r²SCAN puts the magnetic metals Cr, Fe and Co too low in energy beside many of their compounds, so one that has been made can seem unstable, most of all where that element is among its competing phases.", "r²SCAN can give a metal moments that are too large, or that the real one lacks, and can choose the wrong order."], "values": {"filled_shells": {"Ta 5d": {"electrons_per_atom": 4.1, "centre_eV": -3.0, "lower_mark_eV": -5.8, "upper_mark_eV": -0.9}, "Fe 3d": {"electrons_per_atom": 7.0, "centre_eV": -1.74, "lower_mark_eV": -3.7, "upper_mark_eV": -0.5}, "Co 3d": {"electrons_per_atom": 7.9, "centre_eV": -2.2, "lower_mark_eV": -4.0, "upper_mark_eV": -0.9}, "Rh 4d": {"electrons_per_atom": 8.4, "centre_eV": -3.36, "lower_mark_eV": -5.3, "upper_mark_eV": -1.5}, "Zn 3d": {"electrons_per_atom": 9.9, "centre_eV": -7.22, "lower_mark_eV": -7.4, "upper_mark_eV": -6.5}}, "states_at_the_fermi_level_per_eV_per_atom": 0.41, "mean_states_per_eV_per_atom_in_ranges_from_the_fermi_level": {"−1.5 to 0 eV": 0.89, "−0.3 to 0 eV": 0.48, "0 to 0.3 eV": 0.34, "0 to 1.5 eV": 0.45}, "shares_at_the_fermi_level_percent": {"Fe 3d": 28, "Ta 5d": 25, "Rh 4d": 20, "Co 3d": 7, "Zn 3d": 1, "the rest": 20}, "states_at_the_fermi_level_per_eV_per_atom_of_its_element": {"Ta 5d": 0.4, "Fe 3d": 0.9, "Co 3d": 0.22, "Rh 4d": 0.32, "Zn 3d": 0.01}}, "structure": {"cell": {"a": 4.271, "c": 6.07}, "sites": [["Ta", "2g", 0, 0.5, 0.2483], ["Fe", "1a", 0, 0, 0], ["Co", "1c", 0.5, 0.5, 0.5], ["Rh", "1b", 0.5, 0.5, 0], ["Rh", "1d", 0, 0, 0.5], ["Zn", "2g", 0, 0.5, 0.749]], "relaxed_in": "r²SCAN", "starting_structure": "a calculated one from the Open Quantum Materials Database"}, "ground_state": {"method": "r²SCAN", "program": "our DFT code", "energy_above_hull_meV_per_atom": 67, "magnetic_order": "ferrimagnetic"}, "notes_on_the_results": {"notes": ["Within 1.5 eV of the Fermi level the density of states, per eV and atom and averaged over about 0.1 eV, is highest (1.44) at −1.25 eV. Within 1.5 eV of the Fermi level it is lowest (0.30) at +0.30 eV."]}, "run_times": {"this_property": ["Our DFT code, r²SCAN single point with density of states (8 atoms, 384 k-points, 2,475-point k-mesh for the density of states, spin-polarised): 67 s on 16 vCPUs (AMD EPYC)."]}}